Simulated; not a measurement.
{"formula": "Fe12NiGe3", "space_group": "Pm-3m", "property": "electric field gradients and quadrupole couplings", "method": {"name": "r²SCAN", "program": "dft", "known_error": "In our tests on 74 crystals, none a known magnet or with a U, 83 quadrupole couplings lay typically 10% from the measured ones, but small ones can be far off, and in four salts with nearly degenerate d orbitals Fe's Mössbauer splittings were mostly 1.6 to 3 times too large."}, "notes": ["The gradients are for atoms at rest. Vzz is the tensor's principal value of largest size. A coupling is the size of eQVzz/h, for the isotope's tabulated quadrupole moment Q (Stone, IAEA, INDC(NDS)-0833, 2021). A site's number counts its element's sites in the structure's order.", "The gradients are those of the magnetic state, whose order, uneven filling of the orbitals or slight distortion can give a site a gradient or an asymmetry that the structure's symmetry forbids. Where it makes a site's atoms differ, the largest is given. An NQR line leaves out the hyperfine field of that order, which would split it.", "The remaining notes are on the crystal's structure and ground state.", "r²SCAN puts the magnetic metals Cr, Fe and Co too low in energy beside many of their compounds, so one that has been made can seem unstable, most of all where that element is among its competing phases.", "r²SCAN can give a metal moments that are too large, or that the real one lacks, and can choose the wrong order."], "caution": "Some of these results are doubtful; see the notes after them.", "structure": {"cell": {"a": 5.767}, "sites": [["Fe", "1a", 0, 0, 0], ["Fe", "3d", 0.5, 0, 0], ["Fe", "8g", 0.2473, 0.2473, 0.2473], ["Ni", "1b", 0.5, 0.5, 0.5], ["Ge", "3c", 0, 0.5, 0.5]], "relaxed_in": "r²SCAN", "starting_structure": "a calculated one, made by putting other elements into a structure from the Materials Project or the Crystallography Open Database and relaxing it with the learned potential PET-OMat"}, "values": {"sites": {"Fe1": {"Vzz_1e21_V_per_m2": 0.0}, "Fe2": {"Vzz_1e21_V_per_m2": -4.1, "asymmetry": 0.0}, "Fe3": {"Vzz_1e21_V_per_m2": 0.08, "asymmetry": 0.0}, "Ni": {"Vzz_1e21_V_per_m2": 0.0}, "Ge": {"Vzz_1e21_V_per_m2": -1.22, "asymmetry": 0.0, "Vzz_axis": "along ⟨100⟩", "isotope": "73Ge", "quadrupole_coupling_size_MHz": 5.78, "highest_NQR_line_MHz": 0.963}}}, "ground_state": {"method": "r²SCAN", "program": "dft", "energy_above_hull_meV_per_atom": 71, "magnetic_order": "ferromagnetic"}, "notes_on_the_results": {"notes": ["Among the atoms of Ge, Vzz lies along 3 different directions.", "By Löwdin's projections, Ge's p orbital along the axis of Vzz holds 1.20 electrons, and the two across it 1.14 each on average. These counts move charge from anions to cations, so they compare only between sites with like neighbours, and to about 0.03 electron. In our tests an imbalance of under 0.2 electron followed the gradient poorly.", "At Fe2 and Fe3, a coarser mesh of k-points may change the gradient by up to a quarter, or by 0.04 × 10²¹ V/m² where it is small."]}, "run_times": {"this_property": ["r²SCAN single point with electric field gradients, 2 runs (16 atoms, spin-polarised): 22 s (500 k-points) and 42 s (11×11×11 k-mesh) on 16 vCPUs.", "r²SCAN single point (16 atoms, 500 k-points, spin-polarised): 34 s on 16 vCPUs (AMD EPYC).", "Together these used 26 vCPU-minutes."]}}